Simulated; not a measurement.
{"formula": "MgSiAsP", "space_group": "Cc", "property": "point defect", "of": {"defect": "Mg vacancy"}, "method": {"name": "DD-RSH-CAM supercell at one k-point, with the atoms held where r²SCAN left them after a search in PBEsol, and corrected for its size", "program": "VASP 6.6.1, with our DFT code for the band gap and the permittivities, and pydefect 0.10.1 for the correction", "known_error": "This sort of defect wasn't checked systematically, but donors' levels deeper than 0.1 eV were 0.4 eV from measured ones on average, and anion vacancies' 0.2 eV."}, "notes": ["Charges from +2 to −2 were calculated, in a supercell of 48 atoms whose images lie 10.5 Å apart. There, at one mean-value k-point, away from Γ, VASP relaxed 36 defect structures with PBEsol, and then, with r²SCAN, the best at each charge that the defect held. A relaxation stops, often at its first step in the second functional, once it is predicted to gain under 4 meV more in the first or 8 meV in the second, and that gain is counted. One that runs out of steps may have up to 50 meV left. The size correction (after Kumagai and Oba) uses a static permittivity of 10.4 to 10.7 by axis.", "The remaining notes are on the crystal's structure and ground state.", "The gap in r²SCAN is typically 20 to 30% too narrow, by our tests."], "caution": "Some of these results are doubtful; see the notes after them.", "structure": {"cell": {"a": 8.232, "b": 8.232, "c": 6.594, "beta": 127.78}, "sites": [["Mg", "4a", 0, 0.1317, 0], ["Si", "4a", 0.0118, 0.3802, 0.4996], ["As", "4a", 0.1519, 0.1429, 0.7494], ["P", "4a", 0.1127, 0.3969, 0.2502]], "relaxed_in": "r²SCAN", "starting_structure": "a calculated one from the Open Quantum Materials Database"}, "values": {"host_band_gap_eV": 2.01, "stable_charges": [2, 0, -1, -2], "further_charges_may_be_stable": true, "transition_levels": [{"charges": "+2/0", "above_valence_band_eV": 0.32, "below_conduction_band_eV": 1.69}, {"charges": "0/-1", "above_valence_band_eV": 0.57, "below_conduction_band_eV": 1.44}, {"charges": "-1/-2", "above_valence_band_eV": 1.06, "below_conduction_band_eV": 0.95}]}, "ground_state": {"method": "r²SCAN", "program": "our DFT code", "energy_above_hull_meV_per_atom": 2, "magnetic_order": "none"}, "notes_on_the_results": {"notes": ["VASP then ran DD-RSH-CAM on six of the defect's structures and on the perfect cell, with the atoms held. Those are the states that were stable in r²SCAN or might become so, and the hybrid hasn't tested any other charge. The valence-band top is the perfect cell's highest level, moved by r²SCAN's step from its k-point to the true top, and the gap of 2.0 eV is DD-RSH-CAM's by our DFT code. DD-RSH-CAM's share of exact exchange falls from 100% at short range to 12% at long range, which is the inverse of the crystal's electronic permittivity, and is half way between at 0.4 Å.", "A hybrid can put a charge's structures and spins in another order than r²SCAN does, and tends to favour bonds between anions. So any other one that r²SCAN had relaxed was to be repeated too, if by r²SCAN's differences of energy it would come within 0.2 eV of being stable in DD-RSH-CAM, or within 0.8 eV where it has more such bonds than r²SCAN's choice. That added three runs, at a charge of +1 and 0, but none of them changes the stable states.", "As the Fermi level rises through the gap, the defect's charge goes from +2 to 0, then −1, then −2. (+2/0) lies 0.32 eV above the valence-band top and 1.69 eV below the conduction-band bottom. It takes more than one electron at once (negative U), and there the charge +1 lies 0.35 eV higher. (0/−1) lies 0.57 eV above the valence-band top and 1.44 eV below the conduction-band bottom. (−1/−2) lies 1.06 eV above the valence-band top and 0.95 eV below the conduction-band bottom.", "Counting from the valence-band top, the study from r²SCAN's energies, in HSE06's gap of 1.9 eV, has (+2/−1) at 0.28 eV; (−1/−2) at 0.99 eV. That puts (+2/−1) 1.58 eV and (−1/−2) 0.87 eV below HSE06's conduction-band bottom. Not all of that study's levels are settled.", "At a charge of −2, its 2 nearest P (at first 2.55 Å away) move about 0.15 Å inwards, and its 2 nearest As (at first 2.62 Å away) move about 0.2 Å inwards. At a charge of −1, with one unpaired electron and 53% of the atoms' spin on one As, its 2 nearest P (at first 2.55 Å away) move about 0.15 Å inwards, and its 2 nearest As (at first 2.62 Å away) move about 0.15 Å inwards. At a charge of 0, with two unpaired electrons and 69% of the atoms' spin on two As and one P, its 2 nearest P (at first 2.55 Å away) move about 0.1 Å inwards, and its 2 nearest As (at first 2.62 Å away) move about 0.15 Å inwards. At a charge of +2, one As atom nearby moves 2.5 Å, into the empty site, and then has 2 P at 2.39 to 2.47 Å and 1 As at 2.63 Å.", "At a charge of +2 at least one starting structure didn't settle, or rearranged the whole cell, and is left out. At a charge of 0 or above, the vacancy's holes can bond the anions around it in many ways. So further starting structures brought those anions together, or moved one towards the empty site. The most promising new structures, if any, were also relaxed in r²SCAN, and count where it finds them clearly lower. A still lower one isn't ruled out.", "Each charge's spin was chosen at a k-point that splits degenerate levels, and in PBEsol unless another came close there, so a higher one may be the true one. At a charge of +2 it has in effect become As on Mg's site beside a vacancy of As. No barrier to that change was calculated, so a plain vacancy may persist, with other levels. Only the nearest neighbours are listed, so longer bonds may be left out.", "The study in r²SCAN has these doubts, which the hybrid hasn't tested. With the Fermi level at the valence-band top, Si on Mg's site and a distant vacancy of Si together cost 1.5 eV less, so there this vacancy may turn into such a pair."]}, "run_times": {"this_property": ["Our DFT code, r²SCAN DFPT permittivity and Born charges with their ground state (8 atoms, 80 k-points, further k-points of its own for the field's response): 27 s on 16 vCPUs (AMD EPYC).", "Our DFT code, RPA@r²SCAN dielectric matrix at one q-point with its ground state (8 atoms, 4 k-points, 737 empty bands, 150 eV screening cutoff): 37 s on 16 vCPUs (AMD EPYC).", "Our DFT code, DD-RSH-CAM single point (8 atoms, 60 k-points): 44 s on 16 vCPUs (AMD EPYC).", "Our DFT code, DD-RSH-CAM's screened stand-in single point with band energies (8 atoms, 60 k-points, bands at 4 k-points): 59 s on 16 vCPUs (AMD EPYC).", "Our DFT code, r²SCAN single point (8 atoms, 60 k-points): 7 s on 4 vCPUs (AMD EPYC).", "Our DFT code, HSE06 single point with band energies (8 atoms, 60 k-points, bands at 4 k-points): 65 s on 16 vCPUs (AMD EPYC).", "Our DFT code, r²SCAN single point with band energies (8 atoms, 5×5×5 k-mesh, bands at 4 k-points): 13 s on 4 vCPUs (AMD EPYC).", "Our DFT code, r²SCAN DFPT Γ-point phonons, permittivity and Born charges with their ground state (8 atoms, 80 k-points, further k-points of its own for the field's response): 46 s on 16 vCPUs (AMD EPYC).", "pydefect, finite-size charge corrections, 40 runs: 1 to 4 s each on 4 vCPUs (AMD EPYC), summing to 1.8 min.", "Its runs, timed or not, include those on the perfect crystal, and the semilocal search for the defect's structures."]}}